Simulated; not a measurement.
{"formula": "Ba2LaAg5S6", "space_group": "C2/m", "property": "point defect", "of": {"defect": "Zr on La's site"}, "method": {"name": "HSE06 supercell at one k-point, with the atoms held where r²SCAN left them after a search in PBEsol, and corrected for its size", "program": "VASP 6.6.1, with our DFT code for the band gap and the permittivities, and pydefect 0.10.1 for the correction"}, "notes": ["Charges from +1 to −1 were calculated, in a supercell of 56 atoms whose images lie 9.5 Å apart. There, at one mean-value k-point, away from Γ, VASP relaxed ten defect structures with PBEsol, and then, with r²SCAN, the best at each charge that the defect held. A relaxation stops, often at its first step in the second functional, once it is predicted to gain under 4 meV more in the first or 8 meV in the second, and that gain is counted. One that runs out of steps may have up to 50 meV left. The size correction (after Kumagai and Oba) uses a static permittivity of 13.2 to 14.9 by axis.", "Where Zr has a partly filled d or f shell, its levels are less sure, since its structures and spins come from semilocal functionals, and a hybrid too can misplace such a shell. Much of the conduction-band bottom lies on La, whose 4f levels r²SCAN misplaces, so the defect's levels are less sure than usual.", "Only the nearest neighbours are listed, so longer bonds may be left out.", "The remaining notes are on the crystal's structure and ground state.", "r²SCAN puts Cu's and Ag's filled d levels too high, so such a compound's gap is typically 0.6 to 1.1 eV too narrow, and can close."], "structure": {"cell": {"a": 14.033, "b": 4.266, "c": 11.261, "beta": 94.75}, "sites": [["Ag", "2a", 0, 0, 0], ["Ag", "4i", 0.0195, 0, 0.2533], ["Ag", "4i", 0.3563, 0, 0.0358], ["Ba", "4i", 0.251, 0, 0.709], ["La", "2d", 0, 0.5, 0.5], ["S", "4i", 0.1322, 0, 0.4477], ["S", "4i", 0.1581, 0, 0.0996], ["S", "4i", 0.414, 0, 0.2574]], "relaxed_in": "r²SCAN", "starting_structure": "a measured one from the Crystallography Open Database"}, "values": {"host_band_gap_eV": 2.25, "stable_charges": [1, 0], "further_charges_may_be_stable": true, "transition_levels": [{"charges": "+1/0", "above_valence_band_eV": 1.75, "below_conduction_band_eV": 0.51}]}, "ground_state": {"method": "r²SCAN", "program": "our DFT code", "energy_above_hull_meV_per_atom": 0, "magnetic_order": "none"}, "notes_on_the_results": {"notes": ["VASP then ran HSE06 on three of the defect's structures and on the perfect cell, with the atoms held. Those are the states that were stable in r²SCAN or might become so, with any other spin that lay lowest in PBEsol but that neither of the two could hold, and the hybrid hasn't tested any other charge. The valence-band top is the perfect cell's highest level, moved by r²SCAN's step from its k-point to the true top, and the gap of 2.3 eV is HSE06's by our DFT code.", "As the Fermi level rises through the gap, the defect's charge goes from +1 to 0. (+1/0) lies 1.75 eV above the valence-band top and 0.51 eV below the conduction-band bottom. No negative state was found to be stable in the gap (but no starting structure put a second electron into the first one's distortion).", "Counting from the valence-band top, the study from r²SCAN's energies, in the same gap, has (+1/0) at 1.62 eV. That study's energy at a charge of 0 isn't plain r²SCAN's, whose self-interaction tends to spread a carrier. The trapped electron's energy is taken from its orbital, as calculated in the same structure without that carrier.", "At a charge of +1, it has 6 S at 2.64 to 2.67 Å, where La had 6 S at 2.89 to 2.92 Å. At a charge of 0, with one unpaired electron and 87% of the atoms' spin on one Zr, it has 6 S at 2.67 to 2.74 Å, where La had 6 S at 2.89 to 2.92 Å.", "With self-interaction taken out, the study in r²SCAN traps an electron 0.63 eV from the conduction-band bottom, at a charge of 0. Methods can differ by half an eV or more on such a carrier, even on one structure."], "on_the_method": {"known_error": "Twenty donors' levels were 0.13 eV from measured ones on average, but the eight deeper than 0.1 eV were 0.3 off and the worst 1.2."}}, "run_times": {"this_property": ["Our DFT code, r²SCAN single point (14 atoms, 36 k-points): 9 s on 4 vCPUs (AMD EPYC 9R45).", "Our DFT code, HSE06 single point with band energies (14 atoms, 36 k-points, bands at 2 k-points): 2.4 min on 16 vCPUs (AMD EPYC).", "Our DFT code, r²SCAN single point with band energies (14 atoms, 60 k-points, bands at 4 k-points): 10 s on 4 vCPUs (AMD EPYC).", "Our DFT code, r²SCAN DFPT Γ-point phonons, permittivity and Born charges with their ground state (14 atoms, 60 k-points, further k-points of its own for the field's response): 69 s on 16 vCPUs (AMD EPYC).", "pydefect, finite-size charge corrections, 17 runs: 1 to 4 s each on 4 vCPUs (AMD EPYC), summing to 43 s.", "Its runs, timed or not, include those on the perfect crystal, and the semilocal search for the defect's structures."]}}